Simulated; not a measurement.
{"formula": "Ba3In(BO3)3", "space_group": "R-3", "property": "surface energy and band edges", "of": {"face": "(3 1 -4 2)", "termination": "Ba (out of Ba3B3O3), with O at 0.10 Å, half a plane of O at 0.32 Å, half a plane of O at 1.12 Å, Ba2B3O3 (out of Ba3B3O3) at 1.50 Å and 3 O at 1.79 Å beneath it as cut"}, "method": {"name": "r²SCAN on a slab, with HSE06 for the band edges that are marked so", "program": "dft", "known_error": "In our tests on ten faces, ionisation energies were on average 0.4 eV off in HSE06 and 0.8 in r²SCAN, and up to 1.1 and 1.7 too low (MgO), and seven faces' affinities 0.3 and 0.4 eV off on average, and up to 0.9 and 1.2; the surface energy is untested."}, "notes": ["The band edges are the crystal's own, and leave out the face's states in the gap.", "The cut isn't flat, but goes round some atoms.", "The cut breaks 19.7 Ba–O (2.68 to 2.94 Å) and 3.5 In–O (2.16 to 2.20 Å) bonds per nm², for the two new faces together.", "The slab is bare and stoichiometric. A learned potential (PET-OMat) chose its cut and starting positions, from which r²SCAN relaxed it, with its middle held. A reconstruction may have been missed.", "The remaining notes are on the crystal's structure and ground state.", "The gap in r²SCAN is typically 20 to 30% too narrow, by our tests."], "caution": "Some of these results are doubtful; see the notes after them.", "values": {"surface_energy_J_per_m2": 0.98, "ionisation_energy_eV": 5.31, "electron_affinity_eV": 0.95, "ionisation_energy_hse06_eV": 6.11, "electron_affinity_hse06_eV": 0.64, "gap_at_face_eV": 2.57, "filled_surface_states_above_valence_top_eV": 0.8, "empty_surface_states_below_conduction_bottom_eV": 0.99, "tensile_surface_stress_averaged_over_directions_N_per_m": 0.2, "outer_atoms_move_out_from_slab_middle_A": {"Ba": -0.11}}, "structure": {"cell": {"a": 12.781, "c": 9.401}, "sites": [["Ba", "18f", 0.0388, 0.4701, 0.3055], ["In", "3a", 0, 0, 0], ["In", "3b", 0, 0, 0.5], ["B", "18f", 0.0553, 0.1864, 0.235], ["O", "18f", 0.0114, 0.2579, 0.1866], ["O", "18f", 0.032, 0.8834, 0.1451], ["O", "18f", 0.0496, 0.1621, 0.3799]], "relaxed_in": "r²SCAN", "starting_structure": "a calculated one from the Materials Project", "slab": {"atoms": 192, "thickness_A": 15.4, "surface_cell": {"a": 8.02, "b": 21.53, "gamma": 88.2}}}, "ground_state": {"method": "r²SCAN", "program": "dft", "energy_above_hull_meV_per_atom": 0, "magnetic_order": "none"}, "notes_on_the_results": {"notes": ["The gap at the face isn't converged with thickness: a thinner slab's is at most 2.06 eV."]}, "run_times": {"this_property": ["The learned potential PET-OMat, first guess at the structure, which DFT may not use (32 atoms): 16 s on 4 vCPUs (AMD EPYC).", "The learned potential PET-OMat, screening and relaxations of candidate slabs, 4 runs: from 4.6 min (at most 128 atoms, 1 face) to 14 min (at most 128 atoms, 13 faces) on 16 vCPUs, summing to 33 min.", "r²SCAN relaxation in a fixed cell, 6 runs (cell with vacuum): from 33 s (64 atoms, 4 k-points, 7 steps) to 3.6 min (192 atoms, 4 k-points, 7 steps) on 16 vCPUs (AMD EPYC), summing to 12 min.", "r²SCAN single point, 13 runs: from 21 s (64 atoms, 4 k-points, cell with vacuum) to 9.9 min (96 atoms, 49 k-points, cell with vacuum) on 16 vCPUs, summing to 22 min.", "r²SCAN single point, 3 runs (32 atoms): from 38 s to 69 s (both of those: 36 k-points) on 4 vCPUs (AMD EPYC), summing to 2.8 min.", "r²SCAN single point with band energies, 3 runs (cell with vacuum): from 85 s (96 atoms, 9 k-points, bands at 17 k-points) to 5.3 min (192 atoms, 6 k-points, bands at 17 k-points) on 16 vCPUs (AMD EPYC), summing to 10 min.", "r²SCAN single point with band energies (32 atoms, 3×3×3 k-mesh, bands at 1 k-point): 22 s on 4 vCPUs (AMD EPYC).", "HSE06 single point with band energies (32 atoms, 3×3×3 k-mesh, bands at 1 k-point): 42 s on 16 vCPUs (AMD EPYC).", "HSE06 single point (64 atoms, 4 k-points, cell with vacuum): 27 min on 16 vCPUs (AMD EPYC).", "HSE06 single point, 2 runs (128 atoms, 2 k-points, cell with vacuum): 31 min to 1.8 h each on 32 vCPUs.", "Together these used 103 vCPU-hours.", "These runs were for 4 cuts of its faces together."]}}